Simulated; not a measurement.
{"formula": "Fe2AuO", "space_group": "Ima2", "property": "magnetic moments under pressure", "method": {"name": "r²SCAN, from cells of slightly less and more volume with the shape and atoms relaxed, at 0 K", "program": "dft", "known_error": "In our tests of r²SCAN on three strongly magnetic metals, the net moment's fall with pressure was within 12% of the measured one in two of them, but three times too small in YFe₂, and in 29 crystals whose d ln m/d ln V was 1 or more, another meta-GGA found no magnetic order in half, and typically differed by a factor of two in the rest."}, "notes": ["The values leave out spin–orbit coupling.", "The remaining notes are on the crystal's structure and ground state.", "r²SCAN can give a metal moments that are too large, or that the real one lacks, and can choose the wrong order.", "r²SCAN puts the magnetic metals Cr, Fe and Co too low in energy beside many of their compounds, so this crystal's energy above the hull may be too high."], "caution": "Some of these results are doubtful; see the notes after them.", "values": {"log_moment_slope_with_log_volume": 0.28, "hydrostatic_bulk_modulus_GPa": 128}, "structure": {"cell": {"a": 5.675, "b": 9.415, "c": 4.007}, "sites": [["Fe", "4a", 0, 0, 0], ["Fe", "4b", 0.25, 0.1363, 0.4274], ["Au", "4b", 0.25, 0.6455, 0.9829], ["O", "4b", 0.25, 0.1463, 0.9282]], "relaxed_in": "r²SCAN", "starting_structure": "a calculated one from the Alexandria database"}, "ground_state": {"method": "r²SCAN", "program": "dft", "energy_above_hull_meV_per_atom": 236, "magnetic_order": "ferromagnetic", "kind_of_order_is_decided_in_this_method": false}, "notes_on_the_results": {"notes": ["With 2% less and more volume (steps of 0.02 in ln V), and the shape and atoms relaxed, in the same magnetic order, the pressure changes by +2.64 and −2.49 GPa, which is a bulk modulus of 128 GPa. Each 1% of volume changes a by 0.51%, b by 0.25% and c by 0.24%.", "The integral of the spin density's size, which is 1.85 μB per atom, changes by −0.65% when squeezed and by +0.46% when stretched, so d ln m/d ln V is 0.28. The net moment changes by −0.038 and +0.019 μB per formula unit.", "Its elastic constants didn't settle whether the structure is mechanically stable, and these results are for it with its symmetry kept.", "The remaining notes are on the crystal's structure and ground state.", "The crystal's relaxation began in space group I-42d with 8 atoms in the primitive cell, and didn't keep that symmetry."]}, "run_times": {"this_property": ["r²SCAN relaxation in a fixed cell, 7 runs (16 atoms, 432 k-points, spin-polarised): from 4.0 min to 6.9 min (both of those: 4 steps) on 16 vCPUs (Intel Xeon), summing to 34 min."]}}